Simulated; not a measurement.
{"formula": "HTeSe2", "space_group": "C2/m", "property": "electric field gradients and quadrupole couplings", "method": {"name": "r²SCAN+rVV10", "program": "dft", "known_error": "In our tests on 74 crystals, 83 quadrupole couplings of various elements lay typically 10% from the measured ones, and within 25% four times in five, though small ones can be far off."}, "notes": ["The gradients are for atoms at rest. Vzz is the tensor's principal value of largest size. A coupling is the size of eQVzz/h, for the isotope's tabulated quadrupole moment Q (Stone, IAEA, INDC(NDS)-0833, 2021). A site's number counts its element's sites in the structure's order.", "Spin–orbit coupling is left out, which can move the gradients at and beside Te. In our tests it moved some heavy elements' by next to nothing, and Bi's in Bi₂Se₃ by over half.", "Our tests had no ²H."], "caution": "Some of these results are doubtful; see the notes after them.", "values": {"sites": {"H": {"Vzz_1e21_V_per_m2": 1.63, "asymmetry": 0.07, "Vzz_axis": "along c (towards a neighbouring Se)", "isotope": "2H", "quadrupole_coupling_size_MHz": 0.113, "highest_NQR_line_MHz": 0.086}, "Te": {"Vzz_1e21_V_per_m2": 28.1, "asymmetry": 0.39}, "Se1": {"Vzz_1e21_V_per_m2": -33.2, "asymmetry": 0.04}, "Se2": {"Vzz_1e21_V_per_m2": -46.8, "asymmetry": 0.14}}}, "structure": {"cell": {"a": 12.696, "b": 5.86, "c": 5.808, "beta": 115.77}, "sites": [["H", "4i", 0.1247, 0, 0.1336], ["Te", "4i", 0.3925, 0, 0.6478], ["Se", "4i", 0.1198, 0, 0.3827], ["Se", "4i", 0.3815, 0, 0.1428]], "relaxed_in": "r²SCAN+rVV10", "starting_structure": "a calculated one from the Alexandria database"}, "ground_state": {"method": "r²SCAN+rVV10", "program": "dft", "energy_above_hull_meV_per_atom": 50, "magnetic_order": "none"}, "notes_on_the_results": {"notes": ["At Te, Se1 and Se2, a coarser mesh of k-points may change the gradient by up to a quarter, or by 0.04 × 10²¹ V/m² where it is small."]}, "run_times": {"this_property": ["r²SCAN+rVV10 single point with electric field gradients, 2 runs (8 atoms): 28 s (1,024 k-points) and 40 s (2,000 k-points) on 16 vCPUs (Intel Xeon)."]}}